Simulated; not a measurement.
{"formula": "PtF4", "space_group": "Cmce", "property": "effective masses", "method": {"name": "r²SCAN+rVV10 without spin–orbit coupling or phonons, as the bare bands' conductivity masses, averaged over each edge's carriers at 300 K", "program": "The DFT code and BoltzTraP2 26.3.1"}, "notes": ["The layers lie in the ac plane.", "A carrier's mass is the harmonic mean over directions.", "The distance to the next band is the least at one k-point, among the states within 0.1 eV of the edge.", "Spin–orbit coupling on its heavy atoms can change the masses markedly.", "Values are capped at 50 mₑ. A heavier mass is only rough, and the interpolation's noise can make it far too light.", "Coordinates of k are in the reciprocal axes of the conventional cell."], "caution": "Some of these results are doubtful; see the notes after them.", "values": {"electron_mass_mₑ": 2.1, "electron_masses_by_direction_mₑ": {"along c": 1.4, "along a": 2.0, "along b": 4.2}, "electron_mass_within_layers_mₑ": 1.7, "electron_density_of_states_mass_mₑ": 2.3, "effective_density_of_conduction_states_at_300_K_per_cm3": 8.6e+19, "conduction_bottom_at": "Γ", "distance_to_the_next_conduction_band_eV": 1.78, "hole_mass_mₑ": 7.6, "hole_masses_by_direction_mₑ": {"along a": 3.8, "along c": 8.0, "along b": "over 50"}, "hole_mass_within_layers_mₑ": 5.1, "hole_density_of_states_mass_mₑ": 11, "effective_density_of_valence_states_at_300_K_per_cm3": 9.5e+20, "valence_top_at": "zone-boundary point k = (0, 1, 0)", "distance_to_the_next_valence_band_eV": 0.04}, "structure": {"cell": {"a": 5.373, "b": 9.308, "c": 4.672}, "sites": [["Pt", "4a", 0, 0, 0], ["F", "8e", 0.25, 0.0928, 0.25], ["F", "8f", 0, 0.1535, 0.7279]], "relaxed_in": "r²SCAN+rVV10", "starting_structure": "a calculated one from the Alexandria database"}, "ground_state": {"method": "r²SCAN+rVV10", "program": "dft", "energy_above_hull_meV_per_atom": 73, "magnetic_order": "none"}, "notes_on_the_results": {"notes": ["Holes, whose edge lies at the zone-boundary point k = (0, 1, 0): 3.76 mₑ along a, 8.01 along c and 340 along b, with a harmonic mean of 7.62. Within the layers the mass runs from 3.76 mₑ along a to 8.01 along c, with a harmonic mean of 5.12. Their density-of-states mass, with all bands and valleys, is 11.3 mₑ. At the edge's own wavevector, the next band lies 0.23 eV lower. Among the states within 0.1 eV of the edge, that vertical distance falls to about 0.04 eV.", "HSE06 puts the valence top at Γ, so the holes' masses may differ from these.", "The gap of these bands, 0.51 eV, is well under HSE06's with spin–orbit coupling, 2.05, so their edges may be other states than the real ones, or have other shapes.", "The remaining notes are on the crystal's structure and ground state.", "The crystal's relaxation began in space group P2_1/c with 10 atoms in the primitive cell, and ended within 0.03 Å of the higher symmetry of space group Cmce.", "The crystal lies 73 meV per atom above another structure of this formula, a measured one (COD 4030430) in space group Fdd2.", "In our tests on compounds of Rh, Ir, Pd, Pt or Au with oxygen or a halogen, so narrow a gap in r²SCAN+rVV10 was typically 45 to 65% narrower than HSE06's, which may itself be too wide."], "on_the_method": {"known_error": "We have no test on bands as narrow as its holes', whose masses depend strongly on the functional, and whose real carriers often hop as small polarons."}}, "run_times": {"this_property": ["r²SCAN+rVV10 single point with band energies, 5 runs (10 atoms, 192 k-points): from 6 s (bands at 144 k-points) to 8 s (bands at 127 k-points) on 16 vCPUs (AMD EPYC), summing to 35 s.", "BoltzTraP2, band interpolation and Boltzmann transport (10 atoms, 5 bands, 531 irreducible k-points): 11 s on 4 vCPUs (Intel Xeon).", "Together these used 10 vCPU-minutes."]}}